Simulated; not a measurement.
{"formula": "NiBi", "space_group": "P6_3/mmc", "property": "surface energy and work function", "of": {"face": "(1 0 -1 0)", "termination": "Bi, with 2 Ni at 1.19 Å beneath it as cut"}, "method": {"name": "r²SCAN on a slab", "program": "dft", "known_error": "In our r²SCAN tests, work functions were 0.2 eV too low on average and up to 0.7 (37 faces of 16 crystals), and five elements' mean surface energies within 21% of measurement; compounds' are untested."}, "notes": ["The slab has no spin, so any moment that Ni would take up at the face is left out.", "The surface stress is rough: in our test on one face of a metal, it went from 0.8 to 1.9 N/m with the mesh and the thickness.", "The cut breaks 18.5 Ni–Bi (2.71 Å) bonds per nm², for the two new faces together.", "The slab is bare and stoichiometric. A learned potential (PET-OMat) chose its cut and starting positions, from which r²SCAN relaxed it. A reconstruction may have been missed, and no other thickness was tried.", "The values leave out spin–orbit coupling."], "values": {"surface_energy_J_per_m2": 0.74, "work_function_eV": 4.23, "tensile_surface_stress_averaged_over_directions_N_per_m": 1.2, "outer_atoms_move_out_from_slab_middle_A": {"Bi": -0.11}}, "structure": {"cell": {"a": 4.116, "c": 5.242}, "sites": [["Ni", "2a", 0, 0, 0], ["Bi", "2c", "1/3", "2/3", 0.25]], "relaxed_in": "r²SCAN", "starting_structure": "a calculated one from the Materials Project", "slab": {"atoms": 16, "thickness_A": 14.3, "surface_cell": {"a": 4.12, "b": 5.24, "gamma": 90.0}}}, "ground_state": {"method": "r²SCAN", "program": "dft", "energy_above_hull_meV_per_atom": 24, "magnetic_order": "none"}, "run_times": {"this_property": ["The learned potential PET-OMat, first guess at the structure, which DFT may not use (4 atoms): 9 s on 4 vCPUs (Intel Xeon).", "The learned potential PET-OMat, screening and relaxations of candidate slabs, 3 runs (at most 112 atoms): from 31 s (1 face) to 2.2 min (13 faces) on 16 vCPUs, summing to 3.3 min.", "r²SCAN relaxation in a fixed cell, 5 runs (cell with vacuum): from 12 s (12 atoms, 81 k-points, 5 steps) to 2.5 min (56 atoms, 20 k-points, 6 steps) on 16 vCPUs (AMD EPYC), summing to 4.8 min.", "r²SCAN single point, 6 runs: from 17 s (8 atoms, 1,456 k-points) to 2.3 min (56 atoms, 35 k-points, cell with vacuum) on 16 vCPUs (AMD EPYC), summing to 6.7 min.", "r²SCAN single point, 3 runs: from 11 s (4 atoms, 2,548 k-points) to 41 s (12 atoms, 196 k-points, cell with vacuum) on 4 vCPUs (AMD EPYC), summing to 91 s.", "Together these used 4.1 vCPU-hours.", "These runs were for 5 cuts of its faces together."]}}